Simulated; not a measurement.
{"formula": "InPO4·2H2O", "space_group": "P2_1/c", "property": "effective masses", "method": {"name": "r²SCAN without spin–orbit coupling or phonons, as the bare bands' conductivity masses, averaged over each edge's carriers at 300 K", "program": "The DFT code and BoltzTraP2 26.3.1", "known_error": "We have no test on bands as narrow as its holes', whose masses depend strongly on the functional, and whose real carriers often hop as small polarons, while in our tests the electrons' masses of 12 semiconductors were 8% off HSE06's."}, "notes": ["A carrier's mass is the harmonic mean over directions.", "The distance to the next band is the least at one k-point, among the states within 0.1 eV of the edge.", "A density-of-states mass gives the effective density of states at 300 K, and can lie under the conductivity mass where a band isn't parabolic.", "The remaining notes are on the crystal's structure and ground state.", "The gap in r²SCAN is typically 20 to 30% too narrow, by our tests."], "values": {"electron_mass_mₑ": 0.51, "electron_masses_by_direction_mₑ": {"at 9° from the normal to the bc plane": 0.5, "along b": 0.51, "at 9° from c": 0.53}, "electron_density_of_states_mass_mₑ": 0.51, "effective_density_of_conduction_states_at_300_K_per_cm3": 9e+18, "conduction_bottom_at": "Γ", "distance_to_the_next_conduction_band_eV": 1.17, "hole_mass_mₑ": 15, "hole_masses_by_direction_mₑ": {"at 2° from a": 7.4, "along b": 24, "at 2° from the normal to the ab plane": 37}, "hole_density_of_states_mass_mₑ": 12, "effective_density_of_valence_states_at_300_K_per_cm3": 1.1e+21, "valence_top_at": "Γ", "distance_to_the_next_valence_band_eV": 0.0}, "structure": {"cell": {"a": 5.385, "b": 10.392, "c": 10.083, "beta": 118.81}, "sites": [["In", "4e", 0.123, 0.1714, 0.2112], ["H", "4e", 0.0869, 0.0393, 0.7418], ["H", "4e", 0.3752, 0.1547, 0.5289], ["H", "4e", 0.3588, 0.5466, 0.289], ["H", "4e", 0.4035, 0.6857, 0.0257], ["P", "4e", 0.2675, 0.6431, 0.6742], ["O", "4e", 0.06, 0.6666, 0.7363], ["O", "4e", 0.161, 0.7091, 0.5192], ["O", "4e", 0.1506, 0.5501, 0.2401], ["O", "4e", 0.2962, 0.0034, 0.1601], ["O", "4e", 0.42, 0.1378, 0.4471], ["O", "4e", 0.4413, 0.2012, 0.7147]], "relaxed_in": "r²SCAN", "starting_structure": "a calculated one from the Materials Project"}, "ground_state": {"method": "r²SCAN", "program": "dft", "energy_above_hull_meV_per_atom": 0, "magnetic_order": "none"}, "run_times": {"this_property": ["r²SCAN single point with band energies, 5 runs (48 atoms, 24 k-points): from 14 s (bands at 38 k-points) to 41 s (bands at 320 k-points) on 16 vCPUs (AMD EPYC), summing to 2.6 min.", "BoltzTraP2, band interpolation and Boltzmann transport (48 atoms, 13 bands, 318 irreducible k-points): 5 s on 4 vCPUs (AMD EPYC).", "Together these used 43 vCPU-minutes."]}}